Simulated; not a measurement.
{"formula": "Si", "space_group": "Fd-3m", "property": "an insulator's gap by self-consistent GW, with excitons in the screening", "method": {"name": "QSGW with the vertex, starting from the crystal as relaxed in r²SCAN", "program": "VASP 6.6.1; our DFT code", "as_run": ["QSGW with the vertex, by VASP on top of our DFT code's G₀W₀, on the structure that r²SCAN relaxed in our DFT code, without spin–orbit coupling or phonons. Starting from HSE06, the levels and orbitals are iterated in both G and the screening, first plainly and then with the attraction between electrons and holes in the screening."], "by_quantity": ["band gap, least direct gap: QSGW with the vertex"], "in_general": "Quasiparticle self-consistent GW, with a vertex that adds the attraction between electrons and holes to its screening, and so removes most of plain QSGW's excess. A like method missed measured gaps by 0.3 eV on average over 101 crystals (Großmann and colleagues, 2025). Spin–orbit coupling and phonons, which both narrow gaps, are left out. Our DFT code calculates the first step and VASP the further cycles. Our own scripts extrapolate the first step in plane waves and k-points, add the cycles' change, corrected for their coarse mesh, and interpolate onto denser bands."}, "notes": ["QSGW with the vertex, by VASP on top of our DFT code's G₀W₀, on the structure that r²SCAN relaxed in our DFT code, without spin–orbit coupling or phonons. Starting from HSE06, the levels and orbitals are iterated in both G and the screening, first plainly and then with the attraction between electrons and holes in the screening.", "The attraction between electrons and holes makes the electrons screen more strongly, and that is what narrows the gap."], "structure": {"origin_choice": 2, "cell": {"a": 5.444}, "sites": [["Si", "8a", 0.125, 0.125, 0.125]], "relaxed_in": "r²SCAN", "starting_structure": "a measured one from the Crystallography Open Database"}, "values": {"band_gap_by_QSGW_with_the_vertex_in_eV": 1.28, "least_direct_gap_by_QSGW_with_the_vertex_in_eV": 3.36}, "notes_on_the_results": {"notes": ["Band gap by QSGW with the vertex: 1.28 eV, indirect, from Γ to a point near k = (0.86, 0, 0). The least direct gap is 3.36 eV, at Γ. Here k is in the reciprocal axes of the conventional cell.", "Between the two edge states HSE06 gives a gap of 1.14 eV, one step of GW from it gives 1.45, QSGW gives 1.45 and QSGW with the vertex gives 1.28."], "on_the_method": {"caveats": ["The vertex's step is from 64 k-points, with 4 filled bands and 39 empty ones. The numerical error is about ±0.10 eV, its largest part from the first step's extrapolations."], "uncertainty_of_the_calculation": {"band gap": "0.1 eV"}}}, "run_times": {"this_calculation": ["Our DFT code, G₀W₀@HSE06 quasiparticle energies with their ground state, 2 runs (2 atoms, 96 bands, 100 eV screening cutoff): 15 s (128 k-points) and 75 s (8×8×8 k-mesh) on 4 vCPUs (Intel Xeon).", "Our DFT code, G₀W₀@r²SCAN quasiparticle energies with their ground state, 4 runs (2 atoms, 2×2×2 k-mesh): from 1 s (96 bands, 100 eV screening cutoff) to 62 s (1,350 bands, 600 eV screening cutoff) on 4 vCPUs (Intel Xeon), summing to 97 s.", "Our DFT code, r²SCAN single point with band energies (2 atoms, 8×8×8 k-mesh, bands at 24 k-points): 1 s on 4 vCPUs (Intel Xeon)."]}}